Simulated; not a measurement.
{"formula": "SrAg3Zn", "space_group": "P6_3/mmc", "property": "plasma frequency and Fermi velocity", "method": {"name": "r²SCAN", "program": "The DFT code and BoltzTraP2 26.3.1", "known_error": "In our tests on 28 metals, its plasma frequencies missed the measured ones by 13% in the median and were mostly too high, most of all in the magnets Fe and FeSn, at 1.7 and 2.6 times the measured."}, "notes": ["BoltzTraP2 interpolated the bands from 528 irreducible k-points. The sums over the Fermi surface are at 300 K, without spin–orbit coupling. The plasma frequency is Drude's, unscreened. All electrons are taken to have one mean free path λ, which isn't calculated. Correlations that make electrons heavier are left out."], "structure": {"cell": {"a": 6.647, "c": 5.757}, "sites": [["Sr", "2c", "1/3", "2/3", 0.25], ["Ag", "6h", 0.8077, 0.6154, 0.25], ["Zn", "2a", 0, 0, 0]], "relaxed_in": "r²SCAN", "starting_structure": "a calculated one from the Alexandria database"}, "values": {"plasma_frequency_eV": 4.85, "rms_fermi_velocity_1e5_m_per_s": 7.24, "resistivity_times_mean_free_path_1e-16_ohm_m2": 16.7, "lowest_plasma_frequency_eV": 4.59, "highest_plasma_frequency_eV": 4.98, "resistivity_times_mean_free_path_along_best_axis_1e-16_ohm_m2": 16.3, "resistivity_times_mean_free_path_along_worst_axis_1e-16_ohm_m2": 17.7}, "ground_state": {"method": "r²SCAN", "program": "dft", "energy_above_hull_meV_per_atom": 84, "magnetic_order": "none"}, "notes_on_the_results": {"notes": ["The plasma frequency is 4.98 eV in the ab plane and 4.59 along c, with a root mean square of 4.85. On their own k-mesh, these sums have 0.38 states per eV and atom at the Fermi level.", "The resistivity times λ is 16.3 × 10⁻¹⁶ Ω m² in the ab plane and 17.7 along c, with a harmonic mean of 16.7."]}, "run_times": {"this_property": ["r²SCAN single point with band energies (10 atoms, 252 k-points, bands at 40 k-points): 25 s on 4 vCPUs (Intel Xeon).", "r²SCAN single point with band energies, 6 runs (10 atoms, 252 k-points): from 8 s (bands at 98 k-points) to 24 s (bands at 320 k-points) on 16 vCPUs (AMD EPYC), summing to 85 s.", "BoltzTraP2, band interpolation and Boltzmann transport, 4 runs (10 atoms, 4 bands): from 12 s (98 irreducible k-points) to 13 s (528 irreducible k-points) on 4 vCPUs (AMD EPYC), summing to 50 s.", "Together these used 28 vCPU-minutes."]}}